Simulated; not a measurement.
{"formula": "Mg3(PO4)2", "space_group": "P2_1/c", "property": "band gap under pressure", "method": {"name": "r²SCAN, from cells of slightly less and more volume with the shape and atoms relaxed, at 0 K", "program": "dft", "known_error": "In our tests of r²SCAN on nine mostly stiff crystals without moments, the gap's dE/d ln V was on average 1.0 eV from the measured one and its dE/dP 7 meV per GPa, though a soft crystal's error per GPa can be many times that."}, "notes": ["The remaining notes are on the crystal's structure and ground state.", "The gap in r²SCAN is typically 20 to 30% too narrow, by our tests."], "values": {"gap_slope_with_pressure_meV_per_GPa": 63.0, "gap_slope_with_log_volume_eV": -4.84, "least_direct_gap_slope_with_log_volume_eV": -4.92, "hydrostatic_bulk_modulus_GPa": 76.9}, "measured": ["Measured: bulk modulus 81.6 GPa (chopinite (Mg-sarcopside), Mg3(PO4)2-II, powder, 300 K, synchrotron energy-dispersive XRD)."], "structure": {"cell": {"a": 5.085, "b": 8.208, "c": 8.847, "beta": 120.93}, "sites": [["Mg", "2a", 0, 0, 0], ["Mg", "4e", 0.0119, 0.1435, 0.6077], ["P", "4e", 0.3364, 0.6952, 0.3011], ["O", "4e", 0.1825, 0.6354, 0.7395], ["O", "4e", 0.1922, 0.5753, 0.145], ["O", "4e", 0.26, 0.6449, 0.4417], ["O", "4e", 0.3172, 0.1988, 0.1233]], "relaxed_in": "r²SCAN", "starting_structure": "a measured one from the Crystallography Open Database"}, "ground_state": {"method": "r²SCAN", "program": "dft", "energy_above_hull_meV_per_atom": 0, "band_gap_eV": 5.94, "magnetic_order": "none"}, "notes_on_the_results": {"notes": ["With 2% less and more volume (steps of 0.02 in ln V), and the shape and atoms relaxed, the pressure changes by +1.60 and −1.47 GPa, which is a bulk modulus of 76.9 GPa. Each 1% of volume changes a by 0.11%, b by 0.39% and c by 0.29%, and the angles too.", "The r²SCAN gap changes by +97 meV when squeezed and by −97 meV when stretched, so dE/d ln V is −4.84 eV and dE/dP is 63.0 meV per GPa.", "The least direct gap changes by +98 meV when squeezed and by −99 meV when stretched, so its dE/d ln V is −4.92 eV and its dE/dP is 64.0 meV per GPa."]}, "run_times": {"this_property": ["r²SCAN relaxation in a fixed cell, 7 runs (26 atoms, 144 k-points): from 18 s (2 steps) to 26 s (4 steps) on 16 vCPUs (AMD EPYC), summing to 2.6 min.", "r²SCAN single point with band energies, 3 runs (26 atoms, 36 k-points, bands at 53 k-points): 9 to 11 s each on 16 vCPUs (AMD EPYC), summing to 30 s.", "Together these used 50 vCPU-minutes."]}}